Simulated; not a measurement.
{"formula": "La4IrCu3", "space_group": "Pmm2", "property": "relaxed structure and formation energy", "method": {"name": "r²SCAN", "program": "dft", "known_error": "On alloys and other crystals with few anions or none in our tests, it missed measured formation enthalpies by 0.05 eV per atom and volumes by 1.5% on average. Its competing phases and elements may have used any of our builds. Put on one zero, their energies agreed within 0.13 meV per atom in nine of ten, but about one magnetic run in fifty ended in another state."}, "notes": ["A learned potential took the relaxation's first steps, and DFT finished it. No distortion of lower symmetry was looked for, except any that an order of spins or orbitals brings, so the crystal may be unstable against one.", "The values with spin–orbit coupling rest on a further run, with no atom moved and the spins started along c. All the others leave it out.", "The hull is built from a list of measured and predicted phases of these elements, in the same method. Most of those were relaxed by a learned potential and then loosely by DFT, which in a few left the potential's cell as it was.", "In our tests the cohesive energies of 22 transition metals missed by 0.4 eV per atom on average, and a compound carries its elements' errors in proportion.", "The states at the Fermi level are averaged over about 0.1 eV.", "A label such as La1 counts that element's sites, in the structure's order.", "The formation energy is relative to double hcp La, fcc Ir and fcc Cu.", "Our list of phases has no other structure of this formula, so none was compared."], "caution": "Some of these results are doubtful; see the notes after them.", "structure": {"cell": {"a": 4.043, "b": 4.555, "c": 10.79}, "sites": [["La", "1a", 0, 0, 0], ["La", "1b", 0, 0.5, 0.2885], ["La", "1c", 0.5, 0, 0.5227], ["La", "1d", 0.5, 0.5, 0.7882], ["Ir", "1a", 0, 0, 0.7311], ["Cu", "1b", 0, 0.5, 0.5825], ["Cu", "1c", 0.5, 0, 0.2084], ["Cu", "1d", 0.5, 0.5, 0.084]], "relaxed_in": "r²SCAN", "before_relaxation": {"source": "a calculated one from the Alexandria database", "space_group": "Pmm2", "cell": {"a": 4.031, "b": 4.546, "c": 10.936}, "sites": [["La", "1a", 0, 0, 0], ["La", "1b", 0, 0.5, 0.2875], ["La", "1c", 0.5, 0, 0.5226], ["La", "1d", 0.5, 0.5, 0.7861], ["Ir", "1a", 0, 0, 0.7314], ["Cu", "1b", 0, 0.5, 0.577], ["Cu", "1c", 0.5, 0, 0.2116], ["Cu", "1d", 0.5, 0.5, 0.0814]]}}, "values": {"formation_energy_eV_per_atom": -0.333, "energy_above_hull_meV_per_atom": 42, "cohesive_energy_eV_per_atom": 4.65, "band_gap_eV": 0.0, "states_at_fermi_level_per_eV_per_atom": 0.8, "unenhanced_sommerfeld_coefficient_mJ_per_K2_per_mol_of_atoms": 1.89, "density_g_per_cm3": 7.84, "volume_Å3_per_atom": 24.84, "magnetic_order": "ferromagnetic", "kind_of_order_is_decided_in_this_method": false, "net_moment_μB_per_formula_unit": 0.4, "formation_energy_with_spin_orbit_eV_per_atom": -0.328, "band_gap_with_spin_orbit_eV": 0.0, "states_at_fermi_level_with_spin_orbit_per_eV_per_atom": 0.8, "dimensions_of_bonding": 3, "is_polar": true, "nearest_neighbours_Å": {"Cu–Cu": 2.64, "Ir–Cu": 2.79, "La–Ir": 2.9, "La–Cu": 2.99}, "neighbours": {"La1": "1 Ir at 2.90 Å, 6 Cu (2 at 3.02 and 4 at 3.18 Å) and 6 La (4 at 3.81 and 2 at 3.86 Å)", "La2": "7 Cu (2 at 2.99 and 5 at 3.17 Å) and 8 La (2 at 3.86, 4 at 3.96 and 2 at 4.04 Å)", "La3": "2 Ir at 3.02 Å, 5 Cu (4 at 3.11 and 1 at 3.39 Å) and 8 La (2 at 3.66, 4 at 3.96 and 2 at 4.04 Å)", "La4": "3 Cu (2 at 3.00 and 1 at 3.19 Å), 4 Ir at 3.11 Å and 6 La (2 at 3.66 and 4 at 3.81 Å)", "Ir": "2 Cu at 2.79 Å and 7 La (1 at 2.90, 2 at 3.02 and 4 at 3.11 Å)", "Cu1": "2 Ir at 2.79 Å and 7 La (2 at 3.00, 4 at 3.11 and 1 at 3.17 Å)", "Cu2 and Cu3": "2 Cu at 2.64 Å (119° apart) and 7 La at 2.99 to 3.39 Å"}, "lowest_mixture_of_other_formulas": [{"formula": "LaCu2", "space_group": "P6/mmm", "share_of_atoms": 0.562, "formation_energy_eV_per_atom": -0.195, "structure_is_from": "the Materials Project"}, {"formula": "La5Ir2", "space_group": "C2/c", "share_of_atoms": 0.438, "formation_energy_eV_per_atom": -0.608, "structure_is_from": "the Materials Project"}], "energy_above_that_mixture_meV_per_atom": 42}, "notes_on_the_results": {"notes": ["The magnetic order is undecided, since the lowest states are too close to rank with confidence. DFT often gives a metal weak moments that the real one lacks, so this one's may not be real."]}, "run_times": {"relaxation_and_ground_state": ["The learned potential PET-MAD, first guess at the structure, which DFT may not use (8 atoms): 13 s on 4 vCPUs (AMD EPYC).", "r²SCAN single point, 7 runs (8 atoms): from 20 s (168 k-points, light settings) to 1.7 min (168 k-points, spin-polarised, light settings) on 4 vCPUs (AMD EPYC), summing to 5.8 min.", "r²SCAN single point, 5 runs (spin-polarised): from 41 s (8 atoms, 432 k-points) to 1.9 min (16 atoms, 96 k-points, light settings) on 16 vCPUs (AMD EPYC), summing to 5.3 min.", "r²SCAN relaxation, 2 runs (8 atoms): 21 s (192 k-points, 5 steps) and 53 s (210 k-points, spin-polarised, 6 steps) on 16 vCPUs (AMD EPYC).", "r²SCAN single point with band energies (8 atoms, 432 k-points, bands at 225 k-points, spin-polarised): 64 s on 16 vCPUs (AMD EPYC).", "r²SCAN single point with density of states (8 atoms, 147 k-points, 1,176-point k-mesh for the density of states, spin-polarised): 27 s on 16 vCPUs (AMD EPYC).", "r²SCAN+SOC single point with density of states (8 atoms, 147 k-points, 1,176-point k-mesh for the density of states): 1.7 min on 16 vCPUs (AMD EPYC).", "Together these used 3.0 vCPU-hours."]}}